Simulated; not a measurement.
{"formula": "TaZn2Ga4", "space_group": "I4/mmm", "property": "optical response and colour of a metal", "method": {"name": "r²SCAN", "program": "dft", "known_error": "In our tests on 21 metals, its reflectance near 633 nm missed the measured one by 4 percentage points in the median, but by 19 to 28 in copper, TiN and AuAl₂, and in an earlier test by 38 in VN."}, "notes": ["The spectrum is that of independent particles, without local fields or spin–orbit coupling. The free electrons' damping isn't calculated, but taken as 0.1 eV. The transitions between bands are smeared by 0.1 eV, and their lifetimes, which would smooth peaks and dips, are left out.", "A reflectance is a flat surface's at normal incidence, and the colour is that of its mirror reflection in daylight. They and ε are means over polarisations. The film is free-standing and has that mean ε, and the sunlight is AM1.5G. The sphere is far smaller than the wavelength, and a value for a range is a mean over photon energy. The dip is the lowest clear local minimum from 390 to 750 nm, and its place is only rough.", "The lowest plasmon is taken as the first energy at which ε₁ rises through zero with an ε₂ under 2, or under 5 if that zero is sharp. The strongest peak of energy loss can lie far higher. Over 8 eV ε₁ often grazes zero, so the plasmon can be many eV wide, and another zero could have counted. Its energy hasn't been tested against measurement."], "structure": {"cell": {"a": 5.534, "c": 7.64}, "sites": [["Ta", "2a", 0, 0, 0], ["Zn", "4c", 0, 0.5, 0], ["Ga", "8f", 0.25, 0.25, 0.25]], "relaxed_in": "r²SCAN", "starting_structure": "a calculated one from the Alexandria database"}, "values": {"unscreened_plasma_energy_of_free_electrons_eV": 6.43, "polarisation_of_plasmon_and_onset": "none, as they are those of the mean ε", "lowest_plasmon_eV": 14.9, "interband_onset_eV": null, "reflectance_percent": {"450 nm": 49, "550 nm": 46, "633 nm": 39, "650 nm": 42}, "permittivity_at_633_nm": {"ε1": 1.9, "ε2": 10}, "dip_in_reflectance": {"wavelength_nm": 620, "reflectance_percent": 38}, "interband_ε2": {"0.5 eV": 35, "0.75 eV": 35, "1 eV": 43, "1.25 eV": 21, "1.5 eV": 13, "2 eV": 10, "3 eV": 22, "5 eV": 9.5}, "colour_CIELAB": {"L*": 73, "a*": -5, "b*": -5, "C*": 7}, "sunlight_absorbed_by_an_opaque_piece_percent": 38, "daylight_through_a_10_nm_film_percent": 29, "width_of_hyperbolic_range_eV": 0.0, "absorption_of_a_small_sphere_in_water_um2_per_um3": {"400 to 700 nm": 13, "700 to 1350 nm": 6.0}, "mean_interband_ε2_from_800_to_2500_nm": 30}, "ground_state": {"method": "r²SCAN", "program": "dft", "energy_above_hull_meV_per_atom": 26, "magnetic_order": "none"}, "notes_on_the_results": {"notes": ["The mean ε₁ first rises through zero at 1.90 eV, but with an ε₂ of 10 that is too damped to count as a plasmon. The lowest zero that is sharp, or has little loss, is the plasmon at 14.90 eV.", "Up to 8 eV, the mean ε₂ of the transitions between bands has local peaks of 46 at 0.9 eV and 22 at 3.0 eV. It is already over 1 at 0.3 eV, the lowest energy that is looked at, so no onset is given. A clear window, in which it stays under 1 just above the plasmon, is looked for only where the plasmon lies under 5 eV.", "At 633 nm, depending on the polarisation, it reflects 37% across c and 45% along c, a contrast of 8 points.", "Between 0.5 and 5 eV, a small sphere of it in water absorbs with its most prominent peak at 1.84 eV, where its cross-section for each volume is 20 μm² per μm³ and ε is −2.8 + 8.7i for the polarisation that absorbs most. By 5 eV that cross-section has risen further, to 56. The sphere's plasmon needs ε₁ near −3.5 and a small ε₂.", "From 2.34 eV to 2.58 eV, ε₁ is negative for one polarisation and positive for another, and that is the widest of several such stretches. But to count as hyperbolic it has to be larger in size than ε₂ in both, and no such range is 0.05 eV wide. Within that stretch it comes nearest at 2.48 eV, where ε is 6.6 + 19i across c and −2.0 + 17i along c."]}, "run_times": {"this_property": ["r²SCAN single point with independent-particle optics (7 atoms, 8×8×8 k-mesh, 88 bands, k·p interpolation between the k-points): 46 s on 4 vCPUs (AMD EPYC)."]}}